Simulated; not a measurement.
{"formula": "Sr4AgAuN", "space_group": "Cmcm", "property": "Bader charges", "method": {"name": "r²SCAN, with Bader's analysis of the density", "program": "our DFT code", "known_error": "In our tests on over 100 crystals, our DFT code's and VASP's mean charges of an element differed by 0.01 e in the median, and by about 0.3 e at most, in perchlorates, where our DFT code's match a calculation with all the electrons."}, "notes": ["A Bader charge is not an oxidation state: in a salt it's usually smaller, and in an alloy it also counts how the atoms share the space.", "Our own script averages the atoms' charges, and gives any maximum of the density on a bond between two like atoms of a non-metal or metalloid to those atoms.", "Electrons between the atoms, as in an electride, count as an atom's unless the density has a maximum there.", "The values leave out spin–orbit coupling."], "structure": {"cell": {"a": 7.275, "b": 15.979, "c": 7.244}, "sites": [["Sr", "4c", 0, 0.0834, 0.25], ["Sr", "4c", 0, 0.413, 0.25], ["Sr", "8d", 0.25, 0.25, 0], ["Ag", "4c", 0, 0.6127, 0.25], ["Au", "4c", 0, 0.8825, 0.25], ["N", "4c", 0, 0.2499, 0.25]], "relaxed_in": "r²SCAN", "starting_structure": "a calculated one from the Alexandria database"}, "values": {"mean_charges_e": {"Sr": 1.33, "Ag": -1.6, "Au": -1.7, "N": -2.0}, "mean_basin_volumes_Å3": {"Sr": 22.0, "Ag": 51.0, "Au": 51.0, "N": 20.5}}, "ground_state": {"method": "r²SCAN", "program": "our DFT code", "energy_above_hull_meV_per_atom": 79, "magnetic_order": "none"}, "run_times": {"this_property": ["Our DFT code, r²SCAN single point with Bader charges (14 atoms, 200 k-points): 13 s on 16 vCPUs (AMD EPYC)."]}}